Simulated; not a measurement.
{"material": "amorphous Si₇₁B₂₂H₇ at 2.265 g/cm³", "family": "covalent amorphous films", "design": {"base": "Si", "second": "B", "second_percent": 22, "third": "H", "third_percent": 7, "fourth": null, "fourth_percent": 0, "packing": 98}, "nominal_atomic_percent": {"B": 22.0, "H": 7.0, "Si": 71.0}, "method": "One cell of this glass, which learned potentials quenched from the melt and DFT then relaxed. One cell's values scatter about the glass's. Springs hindered gas molecules from forming while it was hot, and where there is Si they also hinder any O from bonding to C or H. The density is an input. So fast a quench leaves far more dangling bonds than a real film has, and the composition may really crystallise or unmix. VASP then calculated the cells in r²SCAN+rVV10 at one k-point, without spin. A cell counts as relaxed if no force is over 0.15 eV/Å. A learned potential proposes how the ions follow a strain or a field, and directions in which it slides are pinned. That can leave one cell's modulus a fifth too high. The moduli are Voigt's averages, an upper bound. Neighbours are counted within 0.4 Å of the sum of their covalent radii but not across four-membered rings, and their means are over the atoms other than hydrogen. The mean bond length averages each kind of bond's median, and leaves out bonds to hydrogen. The formation energy is from the elements' crystals and molecules, whose runs had their own cutoff and k-meshes, with no correction. The electrons' responses are plain r²SCAN's. The spectrum is of independent electrons on a finer mesh, with the empty bands raised by HSE06's shift. The index is at 633 nm, from ε∞ in a finite field, with that spectrum's dispersion. A defect's absorption can pull a cell's index below √ε∞.", "check_against_measurements": {"summary": "Against measurements on deposited films, at their measured densities, this method's mean error, and its root-mean-square error in a change, were: Young's modulus 15% high and 31% (9 cases, and 4 with no value); index 31% high and 76% (10 cases, and 7 with no value); dielectric constant κ 4% low and 23% (13 cases, and 1 with no value). Over amorphous materials of all sorts, they were 1% high and 2% for 50 bond lengths, and 1% high and 13% for 53 coordination numbers. The index did no better than predicting no change. No formation energy or thermal conductivity was compared.", "properties": {"Young's modulus": {"bar": "missed, with an error in a change of 31%, against a bar of 22% and 143% for predicting no change", "least_change_taken_as_resolved": "37%"}, "dielectric constant κ": {"bar": "missed, with an error in a change of 23%, against a bar of 15% and 40% for predicting no change", "least_change_taken_as_resolved": "27%"}, "mean bond length": {"bar": "missed, with an error in a change of 2.7% among films, against a bar of 2% and 22% for predicting no change", "least_change_taken_as_resolved": "4%"}, "mean coordination number": {"bar": "missed, with an error in a change of 13% (15% among films), against a bar of 10% and 69% for predicting no change", "least_change_taken_as_resolved": "17%"}}, "failed": {"refractive index": "an error in a change of 76%, against a bar of 3.5% and 18% for predicting no change"}}, "atoms_in_the_cell": {"B": 23, "H": 7, "Si": 74}, "density_g_per_cm3": 2.265, "youngs_modulus_gpa": 116.517, "mean_coordination": 4.34, "mean_bond_length_angstrom": 2.213, "formation_energy_ev_per_atom": 0.281, "pressure_gpa": -1.684, "bulk_modulus_gpa": 66.992, "shear_modulus_gpa": 48.143, "hse06_gap_between_levels_at_gamma_ev": 0.624, "failures": ["It gave no response to a field. Its ε∞ was very uneven or far too large, as a level in the gap can make it, and is left out."], "structure_from_the_learned_potential": {"cubic_cell_side_angstrom": 11.961, "positions_angstrom": {"B": [[0.413, 0.794, 8.519], [0.471, 3.007, 6.642], [9.811, 7.735, 2.801], [0.88, 11.194, 8.9], [11.683, 1.546, 7.104], [4.665, 10.851, 2.898], [10.613, 1.467, 8.486], [0.246, 6.814, 1.684], [4.929, 7.225, 10.991], [8.59, 7.32, 1.682], [1.436, 1.794, 7.453], [8.826, 2.122, 4.536], [5.091, 7.399, 0.713], [0.604, 9.55, 8.941], [9.195, 5.647, 1.642], [1.77, 3.539, 7.728], [10.189, 2.961, 9.436], [10.785, 3.102, 7.633], [11.278, 9.388, 7.797], [3.861, 7.075, 9.63], [11.046, 4.325, 8.956], [2.337, 10.199, 8.841], [0.203, 4.37, 7.636]], "H": [[9.189, 4.972, 2.638], [9.463, 2.551, 3.61], [0.16, 5.357, 6.985], [11.061, 4.379, 4.577], [0.618, 6.382, 2.744], [9.851, 3.436, 6.833], [9.465, 1.361, 5.225]], "Si": [[0.472, 8.21, 10.551], [3.25, 5.657, 3.082], [2.71, 4.06, 1.451], [1.043, 4.389, 9.556], [4.558, 6.224, 7.896], [3.684, 1.583, 4.709], [1.961, 2.191, 9.451], [0.683, 2.376, 2.845], [1.517, 11.332, 0.159], [3.29, 4.547, 6.823], [6.904, 11.778, 10.394], [9.736, 11.723, 1.601], [7.351, 1.003, 3.746], [8.692, 3.007, 10.763], [9.188, 0.136, 7.923], [6.137, 9.836, 2.048], [4.301, 4.063, 11.594], [10.723, 1.22, 10.508], [8.078, 6.361, 7.877], [5.076, 7.664, 5.957], [3.438, 7.667, 1.838], [8.355, 3.54, 5.838], [11.223, 7.634, 6.811], [11.77, 10.645, 10.65], [4.904, 3.315, 5.668], [10.97, 5.59, 0.69], [4.692, 0.346, 11.104], [3.1, 9.638, 3.202], [8.645, 9.55, 4.985], [4.505, 0.401, 1.529], [7.943, 4.776, 0.306], [6.92, 0.712, 8.123], [1.68, 7.211, 0.36], [6.397, 4.961, 8.663], [8.751, 8.267, 11.804], [11.759, 0.232, 5.524], [3.274, 10.674, 7.089], [5.276, 4.569, 3.612], [6.578, 1.575, 1.619], [6.638, 2.989, 7.363], [2.03, 5.477, 5.079], [0.819, 1.668, 11.526], [6.71, 9.322, 6.402], [8.102, 10.848, 3.008], [5.547, 11.287, 6.734], [10.277, 10.587, 6.382], [9.618, 9.958, 8.74], [8.183, 5.91, 5.557], [10.464, 6.96, 10.729], [3.251, 10.524, 10.678], [0.469, 3.624, 0.849], [2.702, 5.775, 10.686], [10.268, 6.137, 8.575], [0.445, 3.764, 4.778], [1.022, 10.466, 2.378], [2.143, 0.499, 6.107], [8.31, 0.992, 11.95], [4.248, 2.327, 9.972], [6.285, 6.526, 4.269], [10.333, 9.861, 0.336], [2.28, 8.086, 8.765], [3.002, 1.989, 2.516], [6.132, 5.568, 10.938], [1.567, 7.417, 6.433], [6.071, 3.829, 1.444], [5.096, 9.264, 11.707], [6.625, 7.546, 2.105], [7.076, 9.357, 10.468], [7.706, 8.625, 8.354], [5.354, 0.015, 4.466], [11.459, 8.656, 1.979], [9.78, 7.448, 4.826], [11.579, 0.293, 3.122], [3.098, 8.933, 5.484]]}}, "structure_relaxed_by_dft": {"cubic_cell_side_angstrom": 11.961, "positions_angstrom": {"B": [[0.365, 0.75, 8.392], [0.444, 3.017, 6.532], [10.196, 7.329, 2.684], [0.692, 11.048, 8.647], [11.618, 1.591, 7.002], [4.747, 10.806, 2.912], [10.631, 1.526, 8.479], [11.567, 6.449, 1.85], [4.698, 7.077, 11.091], [8.486, 6.972, 1.362], [1.419, 1.771, 7.262], [8.847, 2.082, 4.584], [4.926, 7.358, 0.776], [0.7, 9.445, 9.036], [9.841, 5.866, 1.894], [1.761, 3.506, 7.601], [10.359, 3.113, 9.541], [10.8, 3.119, 7.572], [11.328, 9.579, 7.85], [3.709, 7.069, 9.661], [10.988, 4.451, 8.755], [2.335, 10.209, 8.845], [0.225, 4.404, 7.542]], "H": [[9.595, 4.898, 2.57], [9.594, 2.403, 3.684], [0.285, 5.412, 6.913], [10.999, 4.417, 4.5], [0.363, 5.945, 2.64], [9.789, 3.439, 6.884], [9.357, 1.334, 5.408]], "Si": [[0.316, 8.344, 10.711], [3.265, 5.743, 3.173], [2.858, 4.111, 1.598], [0.959, 4.289, 9.503], [4.502, 6.216, 7.908], [3.681, 1.535, 4.69], [1.834, 2.13, 9.211], [0.664, 2.314, 2.861], [1.576, 11.126, 0.221], [3.264, 4.575, 6.771], [6.993, 11.935, 10.441], [9.722, 11.719, 1.534], [7.363, 1.002, 3.779], [9.207, 3.408, 11.266], [9.15, 0.201, 8.041], [6.197, 9.777, 1.978], [4.027, 4.218, 11.533], [11.583, 1.385, 10.302], [8.059, 6.43, 7.856], [5.076, 7.681, 5.998], [3.251, 7.685, 1.872], [8.316, 3.581, 5.75], [11.268, 7.821, 6.75], [11.771, 10.817, 10.66], [4.852, 3.283, 5.681], [10.901, 5.085, 0.192], [4.757, 0.209, 11.2], [3.131, 9.661, 3.23], [8.61, 9.57, 4.961], [4.579, 0.378, 1.588], [7.779, 5.155, 0.463], [6.886, 0.773, 8.128], [1.325, 7.184, 0.517], [6.397, 5.0, 8.649], [8.725, 8.191, 11.693], [11.677, 0.23, 5.46], [3.256, 10.69, 7.077], [5.271, 4.645, 3.766], [6.596, 1.666, 1.666], [6.64, 3.04, 7.313], [1.965, 5.534, 5.071], [1.544, 1.553, 11.952], [6.696, 9.363, 6.395], [8.1, 10.866, 2.954], [5.528, 11.318, 6.76], [10.19, 10.647, 6.402], [9.588, 10.004, 8.738], [8.251, 5.982, 5.541], [10.431, 6.947, 10.585], [3.298, 10.44, 10.693], [0.684, 3.576, 0.89], [2.468, 5.797, 10.64], [10.285, 6.275, 8.401], [0.391, 3.809, 4.709], [1.034, 10.398, 2.43], [2.105, 0.43, 5.977], [8.356, 1.241, 0.126], [3.53, 2.087, 10.725], [6.323, 6.585, 4.319], [10.272, 9.838, 0.222], [2.366, 8.154, 8.652], [3.012, 1.982, 2.505], [5.952, 5.446, 10.935], [1.571, 7.489, 6.373], [6.291, 3.932, 1.772], [5.071, 9.154, 11.673], [6.588, 7.457, 2.1], [7.042, 9.447, 10.475], [7.68, 8.693, 8.351], [5.381, 0.001, 4.481], [11.488, 8.646, 1.817], [9.837, 7.524, 4.731], [11.528, 0.25, 3.07], [3.136, 8.957, 5.476]]}}, "run_times": ["melt and quenches on learned NEPs in LAMMPS, and an anneal on PET-MAD-S 1.6, 6 runs (103 to 104 atoms): 3,428 to 5,211 s each on 4 vCPUs (AMD EPYC).", "r²SCAN+rVV10 relaxation in VASP, 6 runs (103 to 104 atoms): 294 to 758 s each on 16 vCPUs (AMD EPYC, Intel Xeon).", "r²SCAN response to a field in VASP, 3 runs (103 to 104 atoms): 1,566 to 1,818 s each on 16 vCPUs (AMD EPYC).", "r²SCAN+rVV10 force constants in VASP, 3 runs (103 to 104 atoms): 551 to 918 s each on 16 vCPUs (AMD EPYC).", "r²SCAN+rVV10 elastic constants in VASP, 6 runs (103 to 104 atoms): 381 to 1,504 s each on 16 vCPUs (AMD EPYC, Intel Xeon).", "HSE06 levels in VASP, 4 runs (103 to 104 atoms): 56 to 80 s each on 16 vCPUs (AMD EPYC, Intel Xeon).", "r²SCAN optical spectrum in VASP, 4 runs (103 to 104 atoms): 278 to 513 s each on 16 vCPUs (AMD EPYC, Intel Xeon).", "r²SCAN response to a field in VASP, with no result: 49 s on 16 vCPUs (Intel Xeon)."]}